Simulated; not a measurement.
{"what": "Modifying a surface, as before an etch: added Br, on bare Pd(100)", "coverage": "1 Br atom in the cell, which is 0.8 per nm², or 1/16 for each (1×1) cell of the unreconstructed face", "series": "The coverage changes, through 1, 4, 8, 12 and 16 in the cell.", "method": "Plane-wave PAW DFT in our DFT code, with a smooth cutoff centred on 570 eV, a Γ-centred 3×3 mesh, a dipole correction, and Gaussian smearing of 0.2 eV, extrapolated to zero. Slabs and gases were relaxed in r²SCAN+rVV10. RPBE and rev-vdW-DF2 are single points on the r²SCAN+rVV10 structures and lattice, and of those only rev-vdW-DF2 has dispersion. The cell keeps the untreated lattice, so a modified layer can be strained. Energies have no zero-point, thermal or spin–orbit terms, and none is a barrier. Each slab's energy had a search for lower electronic states, spin-polarised ones included. Each gas is the lowest of a few shapes, in each functional's own lowest spin, which needn't be the measured ground state.", "starting_surface": "Pd₈₀, over 121.1 Å². The slab was cut from the bulk crystal, with 5 atomic layers. The lowest 2 are held at the bulk's places.", "search": "Basin hopping with short anneals, on the learned potentials PET-MAD-XS and PET-MAD-S (1.6), which have no spin, tried 7,086 structures, with the added atoms on the surface, in its bonds and beneath it. The lowest structures with other added elements were also tried here, first on a learned potential. The surface's own atoms could move, but none was added or lost. A structure didn't count if a molecule had come off, if two like added atoms had bonded, if one lay among the held atoms, or if it stood over 6 Å above the starting top. DFT calculated 1 of them and relaxed 1, with PET-MAD-S choosing the optimiser's steps. The lowest in this cell needn't be the real surface's form, nor one that it can reach.", "known_errors": "This kind's check against measurements passed for structures, and missed for energies and levels. In r²SCAN+rVV10, 25 bond lengths of adatoms on metals, Si and Ge were off by a mean 1.3% (0.03 Å), and the commonest site was right in all 30 layers, though for I on Ni(100) the lowest structure was a rebuilt one, and not the measured overlayer. It overbound H, O, Cl and I on metals by a mean 12% of the bond to the free atom (0.41 eV in 14 cases, against a mark of 8%), and by 28% in the four with a halogen. On those 14, rev-vdW-DF2 erred by 12% and RPBE by 5%. They take the lowest calculated coverage, which can be below the measured one. In r²SCAN+rVV10, eight changes of a work function, ionisation energy or electron affinity were off by a mean 38% (0.51 eV, against a mark of 25%), and 11 of 12 measured signs were right. The largest error was 87% (2.6 eV), for O on diamond, where the search found a rebuilt layer that the real surface needn't have. Against nine measured enthalpies of reactions among main-group gases, the bare electronic energies were off by a mean 2% (0.16 eV) in r²SCAN+rVV10, 8% in RPBE, 5% in rev-vdW-DF2 and 2% in HSE06. Against four of tungsten's fluorides, which also lack spin–orbit coupling, r²SCAN+rVV10 overbound by a mean 7% (0.9 eV). Removal energies haven't been checked against measurements, and aren't etch rates. They can jump by several eV between coverages, with how well the hole heals. Of about 1,600 whose remaining atoms another calculation also reached, a fifth were over 10% lower with the rest in its lowest known form. RPBE's removal energies can be far below the others'. In one test each on Si, TiN and HfO₂, relaxing the slabs in RPBE at its own volume raised them by 1, 5 and 19% (up to 0.65 eV), which closed under a fifth of that difference. A second search, twice as hard and from another seed, ended over 0.05 eV a cell above or below the first in 3 of 78 plain overlayers, and in 33 of 76 rebuilt layers. Those 33 differed by a median 3% of the mean reaction energy (0.04 eV), and four by over 10%. On the same structures and one k-point, VASP differed from our DFT code by a mean 0.7% in both 173 reaction energies (0.01 eV) and 100 removal energies (0.03 eV).", "doubts": ["Some of these results are doubtful; see the notes after them."], "lowest_structure_in_r²SCAN+rVV10": "The added atoms lie on the surface, and break none of its back bonds.", "reaction_energies_eV (negative is downhill)": [{"reaction": "1/2 Br₂(g) → Br(surface)", "mean_from_the_starting_surface": {"r²SCAN+rVV10": -2.5, "RPBE": -1.62, "rev-vdW-DF2": -2.2}, "methods_on_its_sign": "they agree"}, {"reaction": "Br(g) → Br(surface)", "mean_from_the_starting_surface": {"r²SCAN+rVV10": -3.67, "RPBE": -2.74, "rev-vdW-DF2": -3.44}, "methods_on_its_sign": "they agree"}, {"reaction": "HBr(g) → Br(surface) + 1/2 H₂(g)", "mean_from_the_starting_surface": {"r²SCAN+rVV10": -1.98, "RPBE": -1.14, "rev-vdW-DF2": -1.75}, "methods_on_its_sign": "they agree"}], "taking_off_an_atom": {"about": "The energy to take one atom of the surface into the gas, alone or with ligands from within 5 Å. PET-MAD-S ranked up to 12 unlike atoms that have enough within that reach, mostly with only their own and the nearest others, and DFT relaxed what the easiest of those left behind. That had no further search, so each value is an upper bound on its reaction's energy in this cell. A lone atom was taken from a modified site. Bonds and moves are net changes, since a like atom can drop into the hole. Only these products were tried.", "from_this_surface": [{"leaves_as": "Pd(g)", "its_unpaired_electrons_in_r²SCAN+rVV10": 0, "energy_eV": {"r²SCAN+rVV10": 5.04, "RPBE": 3.46, "rev-vdW-DF2": 4.59}, "methods_on_the_sign": "they agree", "bonds_cut": {"Pd–Pd": 8, "Pd–Br": 1}, "atoms_tried": 1, "largest_move_of_the_rest_Å": 0.11, "doubts": ["Some of these results are doubtful; see the notes after them."], "notes_on_the_results": {"doubts": ["It's magnetic in r²SCAN+rVV10 (28.0 μB over all atoms) but hardly or not at all in RPBE, so that may be r²SCAN's known excess of magnetism.", "In r²SCAN+rVV10 the program warned of: unconfirmed state.", "In RPBE the program warned of: unconfirmed state.", "In rev-vdW-DF2 the program warned of: unconfirmed state."]}}], "from_the_starting_surface": [{"leaves_as": "Pd(g)", "its_unpaired_electrons_in_r²SCAN+rVV10": 0, "energy_eV": {"r²SCAN+rVV10": 5.07, "RPBE": 3.61, "rev-vdW-DF2": 4.66}, "methods_on_the_sign": "they agree", "bonds_cut": {"Pd–Pd": 8}, "atoms_tried": 1, "largest_move_of_the_rest_Å": 0.07, "doubts": ["Some of these results are doubtful; see the notes after them."], "notes_on_the_results": {"doubts": ["It's magnetic in r²SCAN+rVV10 (28.3 μB over all atoms) but hardly or not at all in RPBE, so that may be r²SCAN's known excess of magnetism.", "In r²SCAN+rVV10 the program warned of: unconfirmed state.", "In RPBE the program warned of: unconfirmed state.", "In rev-vdW-DF2 the program warned of: unconfirmed state."]}}]}, "the_modified_layer": {"about": "All in r²SCAN+rVV10, as means over each group. For the surface's own atoms, two numbers are the values before and after the modification. Bonds are judged by distance. A back bond joins two of the starting surface's atoms, other than H and terminal groups, and counts as broken once it's 25% longer or another atom has gone into it. ICOHP (more negative for a stronger covalent bond, and not a bond energy) and the bond order ICOBI come from our DFT code's own, still provisional projection, and compare only between bonds of the same elements. Bader's charges are left out where their basins are in doubt. Löwdin's depend on the projection, and show only trends.", "added_atoms": [{"atoms": "1 Br, bonded to 4 Pd", "height_over_those_Å": 1.66, "Bader_charge_e": -0.28, "Löwdin_charge_e": -0.17, "Br–Pd": {"length_Å": 2.609, "ICOHP_eV": -1.35, "ICOBI": 0.22}}], "lowest_and_highest_added_atom_over_the_starting_top_Å": [1.69, 1.69], "mean_distance_to_the_nearest_like_added_atom_Å": {"Br": 11.0}, "the_surface's_atoms": [{"atoms": "4 Pd, bonded to 1 Br of the added atoms", "rise_Å": 0.03, "Bader_charge_e": [-0.03, 0.04], "change_of_Löwdin_charge_e": 0.07, "size_of_the_Hirshfeld_moment_μB": [0.28, 0.22], "back_bonds_an_atom": {"before": 8.0, "kept": 8.0}, "kept_back_bonds": {"to": "Pd", "length_Å": [2.745, 2.771], "ICOHP_eV": [-0.94, -0.86], "ICOBI": [0.176, 0.156]}}], "broken_back_bonds_in_the_cell": 0, "the_cell's_net_and_summed_absolute_moments_μB": {"before": [28.15, 28.3], "after": [27.81, 27.8]}}, "levels_eV": {"work_function_before_and_after": {"r²SCAN+rVV10": [5.14, 5.13], "RPBE": [4.9, 4.87], "rev-vdW-DF2": [5.39, 5.32]}, "its_change": {"r²SCAN+rVV10": -0.01, "RPBE": -0.04, "rev-vdW-DF2": -0.07}}, "other_structures": {"others_that_r²SCAN+rVV10_relaxed_to_within_0.01_to_0.2_eV_a_cell": 0}, "structure": {"about": "Relaxed in r²SCAN+rVV10, in Cartesian Å, and without its 32 deepest atoms.", "cell": [[11.004, 0.0, 0.0], [0.0, 11.004, 0.0], [0.0, 0.0, 27.0]], "added": ["Br 8.25 5.50 11.45"], "others": ["Pd 9.68 6.92 9.79", "Pd 6.83 4.08 9.79", "Pd 9.68 4.08 9.79", "Pd 6.83 6.93 9.79", "Pd 1.38 9.63 9.76", "Pd 1.38 1.37 9.76", "Pd 4.12 9.63 9.76", "Pd 4.12 1.37 9.76", "Pd 6.88 9.65 9.76", "Pd 9.63 9.65 9.76", "Pd 4.10 6.88 9.76", "Pd 6.88 1.35 9.76", "Pd 4.10 4.13 9.76", "Pd 9.63 1.35 9.76", "Pd 1.40 6.88 9.76", "Pd 1.40 4.13 9.76", "Pd 10.99 2.76 7.85", "Pd 10.99 8.24 7.85", "Pd 5.51 8.24 7.85", "Pd 5.51 2.76 7.85", "Pd 2.75 0.00 7.83", "Pd 8.25 2.74 7.83", "Pd 5.49 5.50 7.83", "Pd 8.25 5.50 7.83", "Pd 8.25 8.26 7.83", "Pd 0.01 5.50 7.83", "Pd 0.00 11.00 7.83", "Pd 2.75 8.25 7.83", "Pd 5.50 0.00 7.83", "Pd 2.75 2.75 7.83", "Pd 8.25 0.00 7.81", "Pd 2.75 5.50 7.81", "Pd 4.12 1.37 5.89", "Pd 1.38 9.63 5.89", "Pd 1.38 1.37 5.89", "Pd 4.12 9.63 5.89", "Pd 6.88 4.13 5.89", "Pd 6.88 6.88 5.89", "Pd 9.63 4.13 5.89", "Pd 9.63 6.88 5.89", "Pd 9.63 1.38 5.89", "Pd 4.13 4.12 5.89", "Pd 4.13 6.88 5.89", "Pd 6.87 9.63 5.89", "Pd 6.87 1.38 5.89", "Pd 9.63 9.63 5.89", "Pd 1.37 4.12 5.89", "Pd 1.37 6.88 5.89"]}, "notes_on_the_results": {"doubts": ["It's magnetic in r²SCAN+rVV10 (27.8 μB over all atoms) but hardly or not at all in RPBE, so that may be r²SCAN's known excess of magnetism.", "In r²SCAN+rVV10 the program warned of: unconfirmed state.", "In RPBE the program warned of: unconfirmed state.", "In rev-vdW-DF2 the program warned of: unconfirmed state.", "Of the starting surface: It's magnetic in r²SCAN+rVV10 (28.3 μB over all atoms) but hardly or not at all in RPBE, so that may be r²SCAN's known excess of magnetism.", "Of the starting surface: In r²SCAN+rVV10 the program warned of: unconfirmed state.", "Of the starting surface: In RPBE the program warned of: unconfirmed state.", "Of the starting surface: In rev-vdW-DF2 the program warned of: unconfirmed state."]}, "run_times": ["r²SCAN+rVV10 relaxation of the starting surface in our DFT code, with other functionals' single points (80 atoms): 10,379 s on 16 vCPUs (Intel Xeon).", "r²SCAN+rVV10 relaxations of a gas in our DFT code, with other functionals' single points, 5 runs (1 to 2 atoms): 29 to 625 s each on 8 vCPUs (AMD EPYC).", "relaxations with the treatment undone, on the learned potential PET-MAD-S (1.6): 38 s on 32 vCPUs (AMD EPYC 9755).", "r²SCAN+rVV10 relaxations of the surfaces that products leave behind, in our DFT code, with other functionals' single points, 2 runs (79 to 80 atoms): 2,116 to 2,794 s each on 32 vCPUs (AMD EPYC, Intel Xeon 6975P-C).", "basin hopping on the learned potentials PET-MAD-XS and PET-MAD-S (1.6), 2 runs (81 atoms): 764 to 947 s each on 16 vCPUs (AMD EPYC).", "r²SCAN+rVV10 relaxations of a coverage's candidates in our DFT code, with other functionals' single points (81 atoms): 3,400 s on 32 vCPUs (AMD EPYC 9755).", "relaxations with a learned potential, and not DFT (81 atoms): 1 s on one shared H100."]}